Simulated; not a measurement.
{"formula": "Hf3Si2", "space_group": "P4/mbm", "property": "relaxed structure and ground state", "method": {"name": "r²SCANh", "program": "dft", "in_general": "The crystal is relaxed with density functional theory in a plane-wave PAW code, using r²SCANh, a hybrid of r²SCAN with a tenth of exact exchange, with spin. DFT starts from a learned potential's guess (PET-MAD or PET-OMat) where that lies near the starting structure, and from the starting structure too where the guess goes far. A few collinear magnetic orders are tried wherever a moment survives, and the relaxation keeps the starting symmetry unless such an order lowers it. All this is at 0 K, for perfectly ordered crystals, without zero-point energy, spin–orbit coupling, a Hubbard U or long-range dispersion forces. Here r²SCAN relaxes each crystal first and searches its magnetic orders. r²SCANh then relaxes it again on a coarser k-mesh, and its energy is corrected to the usual mesh by the change that r²SCAN shows between the two. That leaves an error of about 2 meV per atom in an insulator, and up to 20 in a metal. Where both functionals give a crystal no moments and a gap of over 0.15 eV, and r²SCAN shows that the coarser mesh displaces its structure, that is corrected in the same way."}, "notes": ["r²SCANh began from r²SCAN's result, and ran on a coarser k-mesh. Its energy is corrected to the usual mesh by the change that r²SCAN shows between the two, which in a metal leaves it uncertain by 5 to 20 meV per atom."], "values": {"volume_Å3_per_atom": 17.96, "density_g_per_cm3": 10.94, "formation_energy_eV_per_atom": -0.866, "band_gap_eV": 0.0, "magnetic_order": "none"}, "structure": {"cell": {"a": 6.993, "c": 3.673}, "sites": [["Hf", "2a", 0, 0, 0], ["Hf", "4h", 0.1727, 0.6727, 0.5], ["Si", "4g", 0.3761, 0.8761, 0]], "relaxed_in": "r²SCANh", "starting_structure": "a calculated one from the Materials Project", "before_relaxation": {"space_group": "P4/mbm", "cell": {"a": 6.99, "c": 3.663}, "sites": [["Hf", "2a", 0, 0, 0], ["Hf", "4h", 0.1732, 0.6732, 0.5], ["Si", "4g", 0.3764, 0.8764, 0]]}}, "notes_on_the_results": {"notes": ["Relaxed Hf₃Si₂: space group P4/mbm, 10 atoms in the primitive cell, 17.96 Å³ per atom, 10.94 g/cm³", "Neighbours: Hf1 has 4 Si at 2.77 Å and 10 Hf (8 at 3.17 and 2 at 3.67 Å). Hf2 has 6 Si (2 at 2.72 and 4 at 2.79 Å) and 11 Hf at 3.17 to 3.67 Å. Si has 1 Si at 2.45 Å and 8 Hf (2 at 2.72, 2 at 2.77 and 4 at 2.79 Å).", "Formation energy: −0.866 eV per atom, from hcp Hf (space group P6_3/mmc) and Si (space group Fd-3m).", "Magnetism: no moments. No lower state with moments came from a search in r²SCAN.", "r²SCAN had relaxed the crystal to 17.93 Å³ per atom.", "Band gap (r²SCANh): none, so it is a metal."]}, "run_times": {"this_calculation": ["r²SCAN single point, 10 runs: from 6 s (10 atoms, 180 k-points, light settings) to 39 s (20 atoms, 96 k-points, spin-polarised, light settings) on 4 vCPUs, summing to 2.9 min.", "r²SCAN single point, 3 runs (10 atoms, 180 k-points, spin-polarised, light settings): 8 to 14 s each on 16 vCPUs, summing to 31 s.", "r²SCAN single point, 2 runs: 3 s (10 atoms, 450 k-points) and 3 s (20 atoms, 96 k-points, spin-polarised, light settings) on one H100 GPU.", "r²SCAN relaxation, 2 runs (10 atoms, 216 k-points, spin-polarised, 6 steps): 41 to 88 s each on 4 vCPUs.", "r²SCANh relaxation (10 atoms, 64 k-points, 4 steps): 2.0 min on 16 vCPUs (AMD EPYC).", "Together these used 61 vCPU-minutes and 6 s of an H100."]}}